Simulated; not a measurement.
{"formula": "SbO(PO4)", "space_group": "C2/c", "property": "phonon spectrum", "method": {"name": "harmonic phonons by finite displacements in r²SCAN", "program": "The DFT code for the forces and phonopy 4.13 for the interpolation, with our own scripts for the force constants and sums", "known_error": "In our tests of r²SCAN on insulators without moments, the highest optical frequency at Γ, without any longitudinal shift, was typically 1.3% from the measured one (91 crystals) and the entropy at 298 K 1.2% (62), with nine in ten within about 6 and 4%, but one soft polar mode was 30% too low."}, "notes": ["The force constants are from frozen waves at 6 distinct wavevectors, on a superlattice that is at least 10 Å across.", "The LO–TO splitting is from Born charges and ε∞ found by perturbation theory with r²SCAN.", "The optical frequencies at Γ are without the shift of the longitudinal modes.", "The sums over the modes are given whether or not the crystal survives to each temperature, and leave out anharmonicity and thermal expansion.", "An instability between the calculated wavevectors could be missed, as could a weak one to a uniform strain.", "The Debye temperature is that of a Debye spectrum with the same mean frequency, and can lie far from the usual one, which rests on the sound waves.", "Wavevectors q are in the reciprocal axes of the conventional cell. After ≡ comes the shortest equivalent one.", "The values leave out spin–orbit coupling.", "The remaining notes are on the crystal's structure and ground state.", "The gap in r²SCAN is typically 20 to 30% too narrow, by our tests."], "caution": "Some of these results are doubtful; see the notes after them.", "structure": {"cell": {"a": 6.794, "b": 8.089, "c": 7.06, "beta": 115.98}, "sites": [["Sb", "4a", 0, 0, 0], ["P", "4e", 0, 0.3323, 0.25], ["O", "4e", 0, 0.9097, 0.25], ["O", "8f", 0.0903, 0.2234, 0.1271], ["O", "8f", 0.1837, 0.4425, 0.4033]], "relaxed_in": "r²SCAN", "starting_structure": "a measured one from the Crystallography Open Database"}, "values": {"has_imaginary_modes": false, "highest_frequency_cm-1": 1199, "optical_frequencies_at_gamma_cm-1": [58, 127, 138, 146, 162, 207, 212, 243, 267, 279, 282, 303, 308, 318, 346, 350, 363, 371, 395, 417, 484, 527, 542, 550, 576, 576, 586, 626, 642, 772, 832, 1005, 1011, 1018, 1028, 1051, 1055, 1066, 1117], "highest_longitudinal_frequency_at_gamma_cm-1": 1199, "frequencies_at_zone_boundary_cm-1": {"q = (1/2, 1/2, 0)": [64, 76, 112, 119, 135, 173, 176, 185, 205, 216, 242, 245, 262, 274, 281, 320, 322, 352, 356, 374, 379, 388, 430, 494, 530, 538, 548, 573, 580, 596, 629, 656, 784, 831, 1005, 1028, 1028, 1034, 1057, 1068, 1078, 1192], "q = (1/2, 1/2, 1/2)": [69, 83, 92, 144, 154, 176, 176, 196, 202, 221, 228, 242, 271, 280, 282, 319, 324, 336, 362, 366, 382, 383, 454, 456, 529, 537, 541, 568, 586, 594, 637, 652, 802, 830, 1006, 1021, 1029, 1030, 1056, 1058, 1101, 1164], "q = (0, 0, 1/2)": [77, 77, 113, 113, 124, 124, 171, 171, 210, 210, 235, 235, 270, 270, 316, 316, 350, 350, 366, 366, 389, 389, 444, 444, 535, 535, 563, 563, 581, 581, 636, 636, 824, 824, 1007, 1007, 1027, 1027, 1061, 1061, 1137, 1137], "q = (1, 0, 0) ≡ (0, 1, 0)": [84, 94, 140, 149, 154, 165, 200, 205, 213, 222, 238, 253, 269, 271, 278, 288, 322, 345, 351, 362, 372, 398, 431, 499, 537, 537, 540, 585, 587, 590, 639, 642, 776, 831, 1003, 1021, 1027, 1029, 1068, 1071, 1108, 1170], "q = (1, 0, 1/2) ≡ (0, 1, 1/2)": [111, 111, 152, 152, 177, 177, 193, 193, 203, 203, 246, 246, 269, 269, 292, 292, 330, 330, 345, 345, 390, 390, 458, 458, 538, 538, 563, 563, 582, 582, 645, 645, 805, 805, 1019, 1019, 1028, 1028, 1062, 1062, 1140, 1140]}, "dispersion_cm-1": {"(ζ, 0, 0)": {"ζ = 0": [0, 0, 0, 58, 128, 138, 146, 162, 208, 212, 243, 267, 279, 292, 308, 318, 338, 346, 350, 371, 395, 417, 426, 484, 527, 542, 550, 576, 576, 586, 626, 650, 772, 832, 1005, 1011, 1018, 1028, 1051, 1066, 1117, 1198], "ζ = 1/2*": [67, 93, 118, 130, 152, 159, 160, 176, 202, 205, 245, 250, 257, 273, 307, 325, 333, 336, 358, 361, 372, 395, 427, 492, 531, 536, 548, 564, 584, 596, 638, 648, 785, 831, 1011, 1026, 1029, 1032, 1049, 1064, 1104, 1180], "ζ = 1": [84, 94, 140, 149, 154, 165, 200, 205, 213, 222, 238, 253, 269, 271, 278, 288, 322, 345, 351, 362, 372, 398, 431, 499, 537, 537, 540, 585, 587, 590, 639, 642, 776, 831, 1003, 1021, 1027, 1029, 1068, 1071, 1108, 1170]}, "(0, ζ, 0)": {"ζ = 0": [0, 0, 0, 58, 127, 138, 146, 162, 207, 211, 254, 279, 282, 290, 303, 308, 318, 350, 363, 369, 371, 397, 417, 511, 527, 550, 559, 576, 576, 588, 626, 642, 772, 832, 1005, 1011, 1028, 1039, 1051, 1055, 1117, 1176], "ζ = 1/2*": [39, 73, 97, 105, 142, 166, 172, 200, 203, 210, 248, 267, 273, 278, 282, 307, 319, 348, 360, 373, 373, 391, 429, 503, 534, 541, 547, 578, 583, 588, 626, 650, 773, 832, 1005, 1013, 1030, 1035, 1060, 1065, 1110, 1172], "ζ = 1": [84, 94, 140, 149, 154, 165, 200, 205, 213, 222, 238, 253, 269, 271, 278, 288, 322, 345, 351, 362, 372, 398, 431, 499, 537, 537, 540, 585, 587, 590, 639, 642, 776, 831, 1003, 1021, 1027, 1029, 1068, 1071, 1108, 1170]}, "(0, 0, ζ)": {"ζ = 0": [0, 0, 0, 58, 127, 138, 146, 162, 208, 233, 243, 267, 279, 288, 308, 318, 346, 350, 359, 364, 371, 395, 417, 484, 527, 542, 555, 576, 576, 586, 626, 643, 772, 870, 1005, 1011, 1018, 1038, 1051, 1066, 1117, 1152], "ζ = 1/4*": [43, 60, 79, 93, 125, 135, 152, 162, 210, 230, 231, 254, 273, 279, 316, 317, 340, 359, 362, 363, 379, 394, 424, 471, 529, 540, 557, 572, 577, 584, 630, 641, 788, 857, 1006, 1009, 1021, 1035, 1054, 1066, 1123, 1149], "ζ = 1/2": [77, 77, 113, 113, 124, 124, 171, 171, 210, 210, 235, 235, 270, 270, 316, 316, 350, 350, 366, 366, 389, 389, 444, 444, 535, 535, 563, 563, 581, 581, 636, 636, 824, 824, 1007, 1007, 1027, 1027, 1061, 1061, 1137, 1137]}}, "density_of_states": {"bin_width_cm-1": 100, "percent_of_modes": [5, 15, 16, 17, 5, 14, 5, 2, 3, 0, 15, 4]}, "mean_frequency_cm-1": 499, "mean_frequency_by_element_cm-1": {"Sb": 242, "P": 653, "O": 519}, "debye_temperature_of_the_mean_frequency_K": 957, "widest_gap_cm-1": 119, "branch_groups": [{"branches": 24, "range_cm-1": [0, 511], "kinetic_energy_percent": {"O": 69, "Sb": 23}}, {"branches": 6, "range_cm-1": [526, 601], "kinetic_energy_percent": {"O": 74, "P": 22}}, {"branches": 2, "range_cm-1": [624, 656], "kinetic_energy_percent": {"O": 72, "P": 23}}, {"branches": 2, "range_cm-1": [772, 884], "kinetic_energy_percent": {"O": 92}}, {"branches": 8, "range_cm-1": [1003, 1199], "kinetic_energy_percent": {"O": 72, "P": 28}}], "zero_point_energy_meV_per_atom": 92.8, "vibrational_free_energy_meV_per_atom": {"50 K": 93, "100 K": 92, "200 K": 85, "298 K": 72, "600 K": 2, "1000 K": -142}, "vibrational_entropy_J_per_K_mol_atoms": {"50 K": 0.8, "100 K": 3.4, "200 K": 9.6, "298 K": 15.2, "600 K": 28.5, "1000 K": 40.1}, "isochoric_heat_capacity_J_per_K_mol_atoms": {"50 K": 2.0, "100 K": 5.9, "200 K": 12.2, "298 K": 16.1, "600 K": 21.5, "1000 K": 23.5}, "isochoric_specific_heat_at_298_K_J_per_g_K": 0.483, "mean_on_site_force_constant_N_per_m": {"Sb": 618, "P": 1005, "O": 349}, "rms_displacement_along_one_axis_at_298_K_Å": null, "rms_displacement_along_one_axis_at_0_K_Å": null, "rms_displacement_by_axis_at_298_K_Å": null}, "ground_state": {"method": "r²SCAN", "program": "dft", "energy_above_hull_meV_per_atom": 0, "magnetic_order": "none"}, "notes_on_the_results": {"notes": ["No mode is imaginary at the wavevectors that were calculated. Between them the interpolation dips to 22i cm⁻¹ in a few modes, which is probably its own error. Calculated directly at q = (0, 1/4, 0), where it gave 22i, the lowest mode is 27 cm⁻¹.", "The zone's boundary is listed only where a wave doubles the cell. The softest mode there has 62% of its kinetic energy on Sb and 33% on O.", "The displacements are unsettled and may be far off, and the sums at 50 to 200 K are less sure than the rest, since they rest on the longest waves, which the interpolation makes too soft.", "The dispersion's lines are in the reciprocal axes of the conventional cell, and run from Γ up to the wave that doubles the primitive cell. A point with * is interpolated, which is least sure for the lowest branches, and can make a real mode imaginary. At ζ = 0 the longitudinal modes have their shift for that direction. Here the interpolation may well make the lowest modes too soft.", "The remaining notes are on the crystal's structure and ground state.", "Learned potentials relaxed some other structures of this formula and put them higher, and DFT didn't calculate them, so one may still be lower."]}, "run_times": {"this_property": ["r²SCAN single point, 28 runs (14 atoms): from 13 s to 50 s (both of those: 72 k-points) on 4 vCPUs, summing to 8.2 min.", "r²SCAN single point, 92 runs: from 9 s (28 atoms, 36 k-points) to 65 s (112 atoms, 12 k-points) on 16 vCPUs (AMD EPYC), summing to 26 min.", "r²SCAN DFPT permittivity and Born charges with their ground state (14 atoms, 63 k-points, further k-points of its own for the field's response): 9 s on 16 vCPUs (AMD EPYC).", "phonopy, phonon spectrum and thermal properties from given force constants (14 atoms): 5 s on 4 vCPUs (AMD EPYC).", "phonopy, phonon density of states from given force constants (14 atoms): 3 s on 4 vCPUs (AMD EPYC).", "phonopy, phonon dispersion from given force constants (14 atoms): 2 s on 4 vCPUs (AMD EPYC).", "Together these used 7.5 vCPU-hours."]}}